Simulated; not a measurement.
{"formula": "Sr4RuNbO8", "space_group": "Cmmm", "property": "electric field gradients and quadrupole couplings", "method": {"name": "r²SCAN", "program": "dft", "known_error": "In our tests on 74 crystals, none a known magnet or with a U, 83 quadrupole couplings lay typically 10% from the measured ones, but small ones can be far off, and in four salts with nearly degenerate d orbitals Fe's Mössbauer splittings were mostly 1.6 to 3 times too large."}, "notes": ["The gradients are for atoms at rest. Vzz is the tensor's principal value of largest size. A coupling is the size of eQVzz/h, for the isotope's tabulated quadrupole moment Q (Stone, IAEA, INDC(NDS)-0833, 2021). A site's number counts its element's sites in the structure's order.", "The gradients are those of the magnetic state, whose order, uneven filling of the orbitals or slight distortion can give a site a gradient or an asymmetry that the structure's symmetry forbids. Where it makes a site's atoms differ, the largest is given. An NQR line leaves out the hyperfine field of that order, which would split it.", "The remaining notes are on the crystal's structure and ground state.", "r²SCAN can choose the wrong magnetic order, or give one to a crystal that really has none."], "caution": "Some of these results are doubtful; see the notes after them.", "structure": {"cell": {"a": 5.64, "b": 12.631, "c": 5.565}, "sites": [["Sr", "4i", 0, 0.3532, 0], ["Sr", "4j", 0, 0.1437, 0.5], ["Ru", "2a", 0, 0, 0], ["Nb", "2c", 0.5, 0, 0.5], ["O", "4i", 0, 0.163, 0], ["O", "4j", 0, 0.3387, 0.5], ["O", "8o", 0.2545, 0, 0.2529]], "relaxed_in": "r²SCAN", "starting_structure": "a calculated one, made by putting other elements into a structure from the Materials Project or the Crystallography Open Database and relaxing it with the learned potential PET-OMat"}, "values": {"sites": {"Sr1": {"Vzz_1e21_V_per_m2": -5.5, "asymmetry": 0.06, "isotope": "87Sr", "quadrupole_coupling_size_MHz": 40.6, "highest_NQR_line_MHz": 6.76}, "Sr2": {"Vzz_1e21_V_per_m2": -4.44, "asymmetry": 0.65, "isotope": "87Sr", "quadrupole_coupling_size_MHz": 32.7, "highest_NQR_line_MHz": 5.26}, "Ru": {"Vzz_1e21_V_per_m2": -17.5, "asymmetry": 0.22, "isotope": "101Ru", "quadrupole_coupling_size_MHz": 195, "highest_NQR_line_MHz": 57.8}, "Nb": {"Vzz_1e21_V_per_m2": 3.41, "asymmetry": 0.19, "Vzz_axis": "along b (towards a neighbouring O)", "isotope": "93Nb", "quadrupole_coupling_size_MHz": 26.4, "highest_NQR_line_MHz": 4.39}, "O1": {"Vzz_1e21_V_per_m2": 4.16, "asymmetry": 0.88, "isotope": "17O", "quadrupole_coupling_size_MHz": 2.58, "highest_NQR_line_MHz": 0.695}, "O2": {"Vzz_1e21_V_per_m2": -0.63, "asymmetry": 0.48, "isotope": "17O", "quadrupole_coupling_size_MHz": 0.39, "highest_NQR_line_MHz": 0.112}, "O3": {"Vzz_1e21_V_per_m2": 4.24, "asymmetry": 0.36, "isotope": "17O", "quadrupole_coupling_size_MHz": 2.62, "highest_NQR_line_MHz": 0.768}}}, "ground_state": {"method": "r²SCAN", "program": "dft", "energy_above_hull_meV_per_atom": 13, "magnetic_order": "antiferromagnetic"}, "notes_on_the_results": {"notes": ["By Löwdin's projections, Nb's d orbitals hold 3.20 electrons, and dxy + dx²−y² − (dxz + dyz)/2 − dz² is +0.04, with z along the axis of Vzz. These counts move charge from anions to cations, so they compare only between sites with like neighbours, and to about 0.03 electron. A positive imbalance makes Vzz more positive, but uneven p orbitals, which aren't counted, often outweigh it.", "Where the asymmetry is near 1, Vzz's sign and axis say little.", "The remaining notes are on the crystal's structure and ground state.", "Without a U, the gap in r²SCAN of a compound with moments on an open d shell can be several times too narrow.", "The ground state leaves out spin–orbit coupling, which is strong on Ru, and can change or remove the moments, and with them the order and any gap."]}, "run_times": {"this_property": ["r²SCAN single point with electric field gradients (28 atoms, 252 k-points, spin-polarised): 68 s on 16 vCPUs (AMD EPYC).", "r²SCAN single point (28 atoms, 252 k-points, spin-polarised): 1.7 min on 16 vCPUs (AMD EPYC).", "Together these used 46 vCPU-minutes."]}}